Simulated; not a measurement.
{"formula": "BaMn2As2", "space_group": "I4/mmm", "property": "shifts of the vibrations at Γ with pressure", "method": {"name": "harmonic modes at Γ, from force constants by displacements in r²SCAN, in cells with 2% less and more volume, with the shape and atoms relaxed, in the same magnetic order", "program": "The DFT code, with our own scripts for the modes and their slopes", "known_error": "We haven't tested a magnet's slopes against measurement, but in 14 insulators without moments, half of 62 measured slopes, all under 10 cm⁻¹ per GPa, were met within 0.4."}, "notes": ["A Grüneisen parameter is −d ln ν/d ln V, and a slope is that times the frequency over the bulk modulus, both at zero pressure and 0 K.", "In our tests, two codes' Grüneisen parameters differed by up to 0.15 for lines above 170 cm⁻¹, and mostly by up to 0.4 for those from 90 to 150, and none under 90 was compared. For a line near 90 cm⁻¹ that pressure softens fast, they were −5.9 and −4.4.", "Polar modes are taken at their transverse frequencies.", "The remaining notes are on the crystal's structure and ground state.", "r²SCAN can choose the wrong magnetic order, or give one to a crystal that really has none."], "caution": "The crystal's structure or ground state is in some doubt; see the notes after the results.", "structure": {"cell": {"a": 4.162, "c": 13.491}, "sites": [["Ba", "2a", 0, 0, 0], ["Mn", "4d", 0, 0.5, 0.25], ["As", "4e", 0, 0, 0.3593]], "relaxed_in": "r²SCAN", "starting_structure": "a calculated one from the Materials Project"}, "values": {"highest_mode_slope_cm-1_per_GPa": 4.7, "highest_mode_gruneisen_parameter": 0.98, "least_gruneisen_parameter_of_modes_from_50_cm-1": 0.6, "modes": [{"frequency_cm-1": 67, "symmetry": "Eu", "allowed_in": "infrared", "gruneisen_parameter": 3.6, "slope_cm-1_per_GPa": 4.9, "kinetic_energy_and_motion": "Ba 65%, As 18%, Mn 17%"}, {"frequency_cm-1": 92, "symmetry": "A2u", "allowed_in": "infrared", "gruneisen_parameter": 2.6, "slope_cm-1_per_GPa": 4.8, "kinetic_energy_and_motion": "Ba 65%, As 25%"}, {"frequency_cm-1": 113, "symmetry": "Eg", "allowed_in": "Raman", "gruneisen_parameter": 0.6, "slope_cm-1_per_GPa": 1.4, "kinetic_energy_and_motion": "As 72%, Mn 28%"}, {"frequency_cm-1": 162, "symmetry": "B1g", "allowed_in": "Raman", "gruneisen_parameter": 1.2, "slope_cm-1_per_GPa": 4.0, "kinetic_energy_and_motion": "Mn 100%"}, {"frequency_cm-1": 179, "symmetry": "A1g", "allowed_in": "Raman", "gruneisen_parameter": 0.99, "slope_cm-1_per_GPa": 3.6, "kinetic_energy_and_motion": "As 100%"}, {"frequency_cm-1": 212, "symmetry": "Eu", "allowed_in": "infrared", "gruneisen_parameter": 1.14, "slope_cm-1_per_GPa": 4.8, "kinetic_energy_and_motion": "Mn 55%, As 45%; stretches Mn–As"}, {"frequency_cm-1": 221, "symmetry": "Eg", "allowed_in": "Raman", "gruneisen_parameter": 1.35, "slope_cm-1_per_GPa": 6.0, "kinetic_energy_and_motion": "Mn 72%, As 28%; stretches Mn–As"}, {"frequency_cm-1": 239, "symmetry": "A2u", "allowed_in": "infrared", "gruneisen_parameter": 0.98, "slope_cm-1_per_GPa": 4.7, "kinetic_energy_and_motion": "Mn 62%, As 37%; stretches Mn–As"}], "bulk_modulus_GPa": 50, "percent_change_of_axes_for_1_percent_of_volume": {"a": 0.31, "c": 0.38}}, "ground_state": {"method": "r²SCAN", "program": "dft", "energy_above_hull_meV_per_atom": 0, "magnetic_order": "antiferromagnetic"}, "notes_on_the_results": {"notes": ["A separate calculation of its harmonic spectrum, by frozen waves, found no imaginary mode at its own wavevectors.", "The remaining notes are on the crystal's structure and ground state.", "Without a U, the gap in r²SCAN of a compound with moments on an open d shell can be several times too narrow."]}, "run_times": {"this_property": ["r²SCAN relaxation in a fixed cell, 5 runs (5 atoms, 400 k-points, spin-polarised): from 8 s (1 step) to 15 s (3 steps) on 16 vCPUs (AMD EPYC), summing to 56 s.", "r²SCAN finite-difference Γ-point phonons with their ground state, 3 runs (5 atoms, 400 k-points, spin-polarised): 72 to 78 s each on 16 vCPUs (AMD EPYC), summing to 3.7 min.", "Together these used 74 vCPU-minutes."]}}